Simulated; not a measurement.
{"material": "amorphous Si₀.₇Zr₀.₃O₂ on Si", "family": "amorphous insulators on silicon, germanium and other cubic channels", "design": {"channel": "Si", "host": "Si", "guest": "Zr", "share": 0.3, "nitrogen": 0}, "what": "one periodic stack of amorphous Si₀.₇Zr₀.₃O₂ and Si(001), with two interfaces", "formula": "Zr12O96Si116", "method": "A stack is periodic, with two abrupt interfaces on Si(001), and has no native oxide, interlayer, hydrogen or fixed charge. The insulator has just enough extra anions to take the electrons of the faces' cut bonds. The insulator was melted and quenched between the faces by the learned potential PET-MAD, with every mass set to 25 u, under restraints that keep the channel whole, its back bonds free of anions, the anions apart and the film unpolarised. Then r²SCAN relaxed it for up to about eight steps at one k-point, with the channel's inner planes held, and lined up the two sides by the potentials at their atoms. The insulator's edges are medians over 6 cells of the glass alone, which PET-MAD quenched and r²SCAN relaxed. They are from PBE0 with 1/ε∞ of exact exchange, in one snapshot of PET-MAD's zero-point and 300 K vibrations. The channel's edges are HSE06's at r²SCAN's lattice, with the valence edge raised as spin–orbit coupling raises r²SCAN's. The code is our DFT code, but for the channel's lattice and spin–orbit shift and the glass's ε∞, which are VASP's.", "check_against_measurements": {"summary": "This method failed its check, against internal photoemission from one group on 12 channels and photoemission from seven groups on silicon. Between channels, a change in the insulator's conduction edge over the channel's valence edge was 0.68 eV off (root mean square), where 0.5 was allowed and predicting no change gives 0.70. A change of insulator was 0.69 eV off for electrons, against 0.64, and 0.87 for holes, against 0.92. Without silica, both were about twice as far off as predicting no change. Against internal photoemission, the conduction edges of insulators other than silica lay 0.5 eV too low on silicon, on average, and 0.5 eV too high on germanium. Barriers for holes were 0.7 eV too high on average, and Al₂O₃'s and HfO₂'s on silicon 0.9 to 2.3 eV too high. Nine of the alloy channels weren't compared, SiGe among them. The channel's gap, which the barrier for electrons subtracts, is unchecked, as are the density, the permittivity and the bonds.", "properties": {}}, "caveats": ["The potential feels no long-range field, and it sets where the ions near the interface end up, and so the interface's dipole. Melting eight pairs again in r²SCAN moved their mean barriers by up to 0.7 eV, and the standard errors leave that out.", "A stack has a gap if r²SCAN gives it over 0.3 eV at its one k-point. The others are averaged in, and the mean is unsound if they are the majority.", "By our own rule, a cell is partly crystallised if its cations' strongest Bragg peak is over half a perfect crystal's. Glassy ones have 0.15 to 0.4 of it, and some lie between.", "The hybrid's gaps of these glasses can miss those of real films by about 2 eV either way. Silica's is 9.9 eV against a measured 8.9 (Afanas'ev and Stesmans, 2000)."], "against_photoemission": "This very pair wasn't compared. In the check's SiO₂ on Si, the insulator's conduction edge over the channel's valence edge is 0.11 eV below the median of 3 series of measurements (whose values span 0.2 eV), and the barrier for holes is 1.13 eV above the median of 5 series of measurements (whose values span 0.5 eV). This design may miss by another amount.", "this_stack": {"electron_barrier_ev": 2.671, "hole_barrier_ev": 4.405, "r2scan_gap_at_one_k_point_ev": 1.091}, "mean_of_all_stacks": {"electron_barrier_ev": 2.273, "hole_barrier_ev": 4.801, "percent_with_a_gap": 100.0}, "partly_crystallised": false, "strongest_bragg_peak_of_the_cations": 0.276, "mean_atom_of_the_channel_faces": {"bonds_to_insulator_anions": 1.938, "bonds_to_insulator_cations": 0.062, "bonds_along_the_face": 0.0, "share_with_under_four_bonds": 0.062}, "largest_force_left_ev_angstrom": 0.121, "quench_ps": 13.8, "structure_from_learned_potential": {"lattice_angstrom": [[10.88, 0.0, 0.0], [0.0, 10.88, 0.0], [0.0, 0.0, 31.891]], "sites_fractional": [["Si", 0.9727, 0.9792, 0.4298], ["Si", 0.2768, 0.2965, 0.4332], ["Si", 0.0218, 0.5307, 0.4275], ["Si", 0.2321, 0.7306, 0.4175], ["Si", 0.5071, 0.0361, 0.4254], ["Si", 0.7244, 0.2337, 0.4338], ["Si", 0.4809, 0.4998, 0.4144], ["Si", 0.7618, 0.7688, 0.4243], ["Si", 0.1215, 0.3784, 0.3874], ["Si", 0.366, 0.1417, 0.3856], ["Si", 0.1154, 0.8795, 0.3839], ["Si", 0.3663, 0.6281, 0.3733], ["Si", 0.6331, 0.3771, 0.3849], ["Si", 0.8711, 0.1308, 0.3895], ["Si", 0.6158, 0.8812, 0.3859], ["Si", 0.8786, 0.632, 0.3836], ["Si", 0.9999, 0.2491, 0.3444], ["Si", 0.2482, 0.005, 0.3432], ["Si", 0.9995, 0.7529, 0.3397], ["Si", 0.2411, 0.492, 0.3387], ["Si", 0.5019, 0.254, 0.3417], ["Si", 0.7504, 0.0018, 0.3434], ["Si", 0.5032, 0.7555, 0.3396], ["Si", 0.7542, 0.5027, 0.3419], ["Si", 0.125, 0.125, 0.2985], ["Si", 0.375, 0.375, 0.2985], ["Si", 0.125, 0.625, 0.2985], ["Si", 0.375, 0.875, 0.2985], ["Si", 0.625, 0.125, 0.2985], ["Si", 0.875, 0.375, 0.2985], ["Si", 0.625, 0.625, 0.2985], ["Si", 0.875, 0.875, 0.2985], ["Si", 0.0, 0.0, 0.2559], ["Si", 0.25, 0.25, 0.2559], ["Si", 0.0, 0.5, 0.2559], ["Si", 0.25, 0.75, 0.2559], ["Si", 0.5, 0.0, 0.2559], ["Si", 0.75, 0.25, 0.2559], ["Si", 0.5, 0.5, 0.2559], ["Si", 0.75, 0.75, 0.2559], ["Si", 0.125, 0.375, 0.2132], ["Si", 0.375, 0.125, 0.2132], ["Si", 0.125, 0.875, 0.2132], ["Si", 0.375, 0.625, 0.2132], ["Si", 0.625, 0.375, 0.2132], ["Si", 0.875, 0.125, 0.2132], ["Si", 0.625, 0.875, 0.2132], ["Si", 0.875, 0.625, 0.2132], ["Si", 0.0, 0.25, 0.1706], ["Si", 0.25, 0.0, 0.1706], ["Si", 0.0, 0.75, 0.1706], ["Si", 0.25, 0.5, 0.1706], ["Si", 0.5, 0.25, 0.1706], ["Si", 0.75, 0.0, 0.1706], ["Si", 0.5, 0.75, 0.1706], ["Si", 0.75, 0.5, 0.1706], ["Si", 0.125, 0.125, 0.1279], ["Si", 0.375, 0.375, 0.1279], ["Si", 0.125, 0.625, 0.1279], ["Si", 0.375, 0.875, 0.1279], ["Si", 0.625, 0.125, 0.1279], ["Si", 0.875, 0.375, 0.1279], ["Si", 0.625, 0.625, 0.1279], ["Si", 0.875, 0.875, 0.1279], ["Si", 0.0014, 0.9941, 0.0868], ["Si", 0.2595, 0.2455, 0.0843], ["Si", 0.0066, 0.4923, 0.0837], ["Si", 0.254, 0.7486, 0.0853], ["Si", 0.5067, 0.9917, 0.0857], ["Si", 0.7482, 0.2526, 0.0844], ["Si", 0.5039, 0.4936, 0.0839], ["Si", 0.7573, 0.746, 0.0844], ["Si", 0.1423, 0.3725, 0.0398], ["Si", 0.3839, 0.1107, 0.0428], ["Si", 0.1208, 0.8668, 0.0436], ["Si", 0.3879, 0.6301, 0.043], ["Si", 0.6221, 0.3656, 0.0371], ["Si", 0.883, 0.1274, 0.0464], ["Si", 0.6332, 0.8724, 0.0415], ["Si", 0.8784, 0.6154, 0.0412], ["Si", 0.033, 0.2182, 0.0042], ["Si", 0.2303, 0.0081, 0.0038], ["Si", 0.0278, 0.7156, 0.9998], ["Si", 0.2535, 0.524, 0.9992], ["Si", 0.5085, 0.2166, 0.9941], ["Si", 0.7745, 0.9926, 0.0034], ["Si", 0.5319, 0.7308, 0.9978], ["Si", 0.731, 0.5167, 0.9979], ["O", 0.3532, 0.9558, 0.8687], ["O", 0.3004, 0.8274, 0.6818], ["O", 0.6512, 0.1792, 0.6743], ["O", 0.4997, 0.2886, 0.6225], ["Si", 0.7866, 0.4913, 0.7261], ["O", 0.1353, 0.4307, 0.5386], ["Zr", 0.7514, 0.2798, 0.5438], ["O", 0.66, 0.5435, 0.8326], ["O", 0.2229, 0.1473, 0.8916], ["O", 0.2741, 0.678, 0.8999], ["Si", 0.7573, 0.4414, 0.818], ["O", 0.7581, 0.7982, 0.6718], ["O", 0.6061, 0.7655, 0.8694], ["O", 0.3884, 0.3949, 0.4314], ["Si", 0.3844, 0.6513, 0.7732], ["Zr", 0.3459, 0.8402, 0.9169], ["Si", 0.5091, 0.4809, 0.7147], ["O", 0.8306, 0.8136, 0.7487], ["Si", 0.2655, 0.3793, 0.526], ["O", 0.8423, 0.9004, 0.5407], ["O", 0.828, 0.955, 0.9608], ["O", 0.7861, 0.4656, 0.9539], ["Si", 0.4594, 0.2301, 0.577], ["O", 0.8007, 0.3458, 0.706], ["O", 0.491, 0.5718, 0.8938], ["Si", 0.253, 0.7698, 0.5553], ["O", 0.4429, 0.7545, 0.7429], ["Si", 0.3453, 0.5485, 0.9055], ["O", 0.5117, 0.2026, 0.8887], ["O", 0.9688, 0.489, 0.4713], ["O", 0.8517, 0.4333, 0.551], ["O", 0.5386, 0.8991, 0.6811], ["Si", 0.6972, 0.8836, 0.8643], ["O", 0.302, 0.8888, 0.528], ["O", 0.8327, 0.8455, 0.8789], ["O", 0.7076, 0.3038, 0.8074], ["O", 0.5217, 0.5918, 0.4513], ["O", 0.4821, 0.5653, 0.6748], ["O", 0.2639, 0.266, 0.757], ["O", 0.0393, 0.4163, 0.9], ["O", 0.0082, 0.9799, 0.4807], ["Si", 0.7803, 0.2487, 0.6617], ["Zr", 0.8177, 0.2288, 0.7647], ["O", 0.218, 0.3373, 0.6537], ["O", 0.0702, 0.1777, 0.599], ["Zr", 0.8745, 0.3461, 0.9193], ["O", 0.3736, 0.4832, 0.5219], ["O", 0.6416, 0.9987, 0.8905], ["O", 0.5041, 0.3369, 0.7052], ["O", 0.9904, 0.4263, 0.6477], ["Si", 0.0073, 0.0975, 0.6362], ["O", 0.0114, 0.6349, 0.8614], ["Si", 0.8158, 0.982, 0.5834], ["O", 0.9875, 0.7507, 0.9528], ["O", 0.8615, 0.603, 0.7066], ["O", 0.9987, 0.7888, 0.6856], ["O", 0.4812, 0.7865, 0.9542], ["Si", 0.5853, 0.6755, 0.4863], ["Zr", 0.3507, 0.2665, 0.9049], ["O", 0.705, 0.5429, 0.6407], ["O", 0.8641, 0.4378, 0.8539], ["O", 0.7971, 0.1172, 0.5643], ["O", 0.7532, 0.2175, 0.9018], ["O", 0.1336, 0.9096, 0.888], ["Si", 0.4525, 0.5714, 0.5528], ["Si", 0.5667, 0.5889, 0.6334], ["Si", 0.4163, 0.8685, 0.7102], ["Si", 0.8143, 0.9296, 0.7796], ["O", 0.3938, 0.1026, 0.5893], ["O", 0.3111, 0.7984, 0.453], ["O", 0.8497, 0.8836, 0.4461], ["Si", 0.8653, 0.7554, 0.703], ["O", 0.3827, 0.1514, 0.6739], ["O", 0.8361, 0.4635, 0.7739], ["O", 0.6315, 0.6237, 0.986], ["O", 0.4554, 0.6591, 0.8175], ["O", 0.1405, 0.6194, 0.9915], ["Si", 0.9179, 0.8681, 0.499], ["O", 0.9465, 0.9531, 0.8028], ["O", 0.5713, 0.7346, 0.6231], ["O", 0.3995, 0.2708, 0.9645], ["O", 0.7661, 0.2709, 0.4803], ["O", 0.7198, 0.7054, 0.4682], ["O", 0.9555, 0.7309, 0.4966], ["Si", 0.0151, 0.4876, 0.8566], ["Si", 0.1253, 0.4474, 0.6673], ["Si", 0.0445, 0.0612, 0.7906], ["O", 0.0878, 0.4388, 0.8164], ["O", 0.4116, 0.5099, 0.7522], ["O", 0.1674, 0.6804, 0.5291], ["Si", 0.2168, 0.0185, 0.8664], ["O", 0.5671, 0.2594, 0.5448], ["Zr", 0.9943, 0.7888, 0.8937], ["O", 0.3793, 0.6941, 0.5645], ["O", 0.4291, 0.0051, 0.4679], ["O", 0.6027, 0.136, 0.9624], ["O", 0.1882, 0.8196, 0.5974], ["Zr", 0.1558, 0.7587, 0.6541], ["O", 0.9013, 0.162, 0.6667], ["O", 0.1786, 0.5815, 0.6542], ["O", 0.9354, 0.9809, 0.6148], ["O", 0.2781, 0.9401, 0.9619], ["O", 0.092, 0.0513, 0.7435], ["O", 0.7723, 0.3132, 0.6172], ["O", 0.3742, 0.9868, 0.7377], ["O", 0.3234, 0.5032, 0.954], ["O", 0.7777, 0.0578, 0.7554], ["Zr", 0.0171, 0.5745, 0.5286], ["O", 0.1388, 0.0734, 0.6625], ["Zr", 0.2538, 0.1162, 0.723], ["O", 0.1347, 0.1165, 0.9896], ["Si", 0.5084, 0.2319, 0.669], ["O", 0.618, 0.1282, 0.4386], ["O", 0.9583, 0.6275, 0.586], ["O", 0.7075, 0.9097, 0.8141], ["Si", 0.5562, 0.6339, 0.8532], ["O", 0.1102, 0.4476, 0.7185], ["O", 0.1625, 0.05, 0.8207], ["O", 0.6947, 0.938, 0.6101], ["O", 0.516, 0.8038, 0.4939], ["O", 0.6433, 0.5184, 0.7327], ["Si", 0.6314, 0.1372, 0.91], ["Si", 0.3869, 0.8752, 0.4876], ["O", 0.3107, 0.4279, 0.8781], ["Zr", 0.2449, 0.1853, 0.6199], ["O", 0.1383, 0.626, 0.4348], ["Si", 0.6388, 0.8475, 0.6468], ["O", 0.4991, 0.5138, 0.5962], ["O", 0.3225, 0.2973, 0.5652], ["O", 0.968, 0.1925, 0.7941], ["O", 0.2409, 0.6289, 0.7788], ["Zr", 0.2054, 0.4408, 0.7693], ["O", 0.254, 0.2907, 0.4837], ["Zr", 0.8619, 0.4955, 0.6111], ["O", 0.9596, 0.2594, 0.963], ["O", 0.5836, 0.6003, 0.5293]]}, "structure_after_r2scan": {"lattice_angstrom": [[10.88, 0.0, 0.0], [0.0, 10.88, 0.0], [0.0, 0.0, 31.891]], "sites_fractional": [["Si", 0.9696, 0.9829, 0.4295], ["Si", 0.2748, 0.3018, 0.433], ["Si", 0.0179, 0.5341, 0.4275], ["Si", 0.2281, 0.7313, 0.4184], ["Si", 0.5042, 0.0384, 0.425], ["Si", 0.7197, 0.2348, 0.4328], ["Si", 0.4782, 0.5028, 0.4149], ["Si", 0.7586, 0.7732, 0.4251], ["Si", 0.1187, 0.3814, 0.3879], ["Si", 0.3639, 0.1452, 0.3858], ["Si", 0.1136, 0.8813, 0.3846], ["Si", 0.3632, 0.6301, 0.3739], ["Si", 0.6298, 0.38, 0.3852], ["Si", 0.8688, 0.134, 0.3893], ["Si", 0.612, 0.8824, 0.3862], ["Si", 0.8755, 0.6358, 0.3844], ["Si", 0.0001, 0.2501, 0.3439], ["Si", 0.2484, 0.0055, 0.3433], ["Si", 0.9991, 0.7532, 0.3399], ["Si", 0.2408, 0.4923, 0.3388], ["Si", 0.5012, 0.255, 0.3416], ["Si", 0.7497, 0.0011, 0.3433], ["Si", 0.502, 0.7546, 0.3396], ["Si", 0.7537, 0.5032, 0.342], ["Si", 0.125, 0.125, 0.2985], ["Si", 0.375, 0.375, 0.2985], ["Si", 0.125, 0.625, 0.2985], ["Si", 0.375, 0.875, 0.2985], ["Si", 0.625, 0.125, 0.2985], ["Si", 0.875, 0.375, 0.2985], ["Si", 0.625, 0.625, 0.2985], ["Si", 0.875, 0.875, 0.2985], ["Si", 0.0, 0.0, 0.2559], ["Si", 0.25, 0.25, 0.2559], ["Si", 0.0, 0.5, 0.2559], ["Si", 0.25, 0.75, 0.2559], ["Si", 0.5, 0.0, 0.2559], ["Si", 0.75, 0.25, 0.2559], ["Si", 0.5, 0.5, 0.2559], ["Si", 0.75, 0.75, 0.2559], ["Si", 0.125, 0.375, 0.2132], ["Si", 0.375, 0.125, 0.2132], ["Si", 0.125, 0.875, 0.2132], ["Si", 0.375, 0.625, 0.2132], ["Si", 0.625, 0.375, 0.2132], ["Si", 0.875, 0.125, 0.2132], ["Si", 0.625, 0.875, 0.2132], ["Si", 0.875, 0.625, 0.2132], ["Si", 0.0, 0.25, 0.1706], ["Si", 0.25, 0.0, 0.1706], ["Si", 0.0, 0.75, 0.1706], ["Si", 0.25, 0.5, 0.1706], ["Si", 0.5, 0.25, 0.1706], ["Si", 0.75, 0.0, 0.1706], ["Si", 0.5, 0.75, 0.1706], ["Si", 0.75, 0.5, 0.1706], ["Si", 0.125, 0.125, 0.1279], ["Si", 0.375, 0.375, 0.1279], ["Si", 0.125, 0.625, 0.1279], ["Si", 0.375, 0.875, 0.1279], ["Si", 0.625, 0.125, 0.1279], ["Si", 0.875, 0.375, 0.1279], ["Si", 0.625, 0.625, 0.1279], ["Si", 0.875, 0.875, 0.1279], ["Si", 0.0024, 0.9931, 0.0862], ["Si", 0.2598, 0.2435, 0.0842], ["Si", 0.0092, 0.4884, 0.0847], ["Si", 0.2553, 0.7468, 0.085], ["Si", 0.5098, 0.9903, 0.0855], ["Si", 0.7496, 0.2495, 0.0842], ["Si", 0.5033, 0.4939, 0.0841], ["Si", 0.7588, 0.7445, 0.0853], ["Si", 0.1421, 0.3698, 0.039], ["Si", 0.3825, 0.1058, 0.0432], ["Si", 0.1221, 0.8646, 0.0431], ["Si", 0.3875, 0.6276, 0.0416], ["Si", 0.621, 0.3638, 0.0387], ["Si", 0.8838, 0.1254, 0.0445], ["Si", 0.64, 0.8715, 0.0408], ["Si", 0.8782, 0.6095, 0.0441], ["Si", 0.0334, 0.2165, 0.0023], ["Si", 0.2317, 0.0042, 0.0025], ["Si", 0.0246, 0.7086, 0.0033], ["Si", 0.2498, 0.5218, 0.9983], ["Si", 0.5024, 0.2203, 0.9968], ["Si", 0.7855, 0.9851, 0.0003], ["Si", 0.5359, 0.7299, 0.9992], ["Si", 0.7307, 0.5138, 0.0007], ["O", 0.3063, 0.9674, 0.8706], ["O", 0.2833, 0.8499, 0.6832], ["O", 0.6373, 0.1906, 0.6755], ["O", 0.4851, 0.2978, 0.6233], ["Si", 0.7699, 0.5085, 0.7264], ["O", 0.128, 0.4388, 0.5393], ["Zr", 0.7421, 0.2855, 0.5423], ["O", 0.6469, 0.5751, 0.8312], ["O", 0.2085, 0.1662, 0.9025], ["O", 0.2737, 0.6949, 0.9023], ["Si", 0.7413, 0.4656, 0.8197], ["O", 0.7435, 0.8126, 0.6736], ["O", 0.5501, 0.7918, 0.8679], ["O", 0.3887, 0.398, 0.4339], ["Si", 0.3641, 0.6631, 0.7704], ["Zr", 0.3643, 0.85, 0.9146], ["Si", 0.4938, 0.4942, 0.7143], ["O", 0.8158, 0.8361, 0.7503], ["Si", 0.2574, 0.3868, 0.5256], ["O", 0.8409, 0.9099, 0.5418], ["O", 0.842, 0.9492, 0.9571], ["O", 0.7859, 0.4604, 0.9569], ["Si", 0.4476, 0.2366, 0.5777], ["O", 0.7831, 0.3627, 0.7062], ["O", 0.4793, 0.5772, 0.8923], ["Si", 0.2465, 0.7782, 0.556], ["O", 0.4277, 0.7673, 0.7418], ["Si", 0.3316, 0.5589, 0.9034], ["O", 0.4902, 0.2266, 0.8925], ["O", 0.9636, 0.4941, 0.4717], ["O", 0.8399, 0.439, 0.5507], ["O", 0.5243, 0.9117, 0.68], ["Si", 0.6584, 0.8987, 0.8638], ["O", 0.2984, 0.895, 0.5285], ["O", 0.7821, 0.8425, 0.8813], ["O", 0.688, 0.3278, 0.8114], ["O", 0.5212, 0.5954, 0.4515], ["O", 0.468, 0.5769, 0.6739], ["O", 0.2421, 0.281, 0.7591], ["O", 0.0249, 0.439, 0.9007], ["O", 0.0057, 0.9867, 0.4806], ["Si", 0.765, 0.2623, 0.6626], ["Zr", 0.7877, 0.2497, 0.766], ["O", 0.2073, 0.358, 0.6537], ["O", 0.0598, 0.1902, 0.6017], ["Zr", 0.8701, 0.3494, 0.9191], ["O", 0.3661, 0.4907, 0.5219], ["O", 0.6068, 0.0151, 0.8905], ["O", 0.4931, 0.3497, 0.7056], ["O", 0.9771, 0.4411, 0.6477], ["Si", 0.9947, 0.1121, 0.6388], ["O", 0.9857, 0.6694, 0.8704], ["Si", 0.8106, 0.9916, 0.5842], ["O", 0.9633, 0.7399, 0.959], ["O", 0.8471, 0.6221, 0.7097], ["O", 0.9841, 0.807, 0.6873], ["O", 0.4907, 0.7918, 0.956], ["Si", 0.5818, 0.6805, 0.4865], ["Zr", 0.3313, 0.2928, 0.9114], ["O", 0.6945, 0.5544, 0.6427], ["O", 0.8454, 0.4659, 0.8562], ["O", 0.7921, 0.1269, 0.5654], ["O", 0.738, 0.2259, 0.9013], ["O", 0.0762, 0.9488, 0.8965], ["Si", 0.445, 0.5788, 0.5528], ["Si", 0.5567, 0.5996, 0.6334], ["Si", 0.404, 0.8854, 0.7104], ["Si", 0.7895, 0.9503, 0.7815], ["O", 0.3793, 0.1118, 0.5917], ["O", 0.3065, 0.7949, 0.4551], ["O", 0.8448, 0.8902, 0.4468], ["Si", 0.851, 0.7739, 0.7053], ["O", 0.3673, 0.1665, 0.676], ["O", 0.8171, 0.4788, 0.7745], ["O", 0.6333, 0.621, 0.9871], ["O", 0.4281, 0.663, 0.8159], ["O", 0.1389, 0.6187, 0.9904], ["Si", 0.9143, 0.8771, 0.4994], ["O", 0.9159, 0.9809, 0.807], ["O", 0.5627, 0.7451, 0.623], ["O", 0.3911, 0.2814, 0.9702], ["O", 0.7602, 0.2747, 0.4797], ["O", 0.7175, 0.7111, 0.4695], ["O", 0.9511, 0.7396, 0.4968], ["Si", 0.9935, 0.5242, 0.8606], ["Si", 0.1108, 0.4639, 0.6681], ["Si", 0.0211, 0.083, 0.7954], ["O", 0.063, 0.4806, 0.8183], ["O", 0.3929, 0.5219, 0.7505], ["O", 0.1592, 0.6885, 0.5307], ["Si", 0.1772, 0.0414, 0.8761], ["O", 0.5576, 0.2618, 0.546], ["Zr", 0.9464, 0.823, 0.9055], ["O", 0.3711, 0.7001, 0.5659], ["O", 0.4224, 0.0069, 0.4668], ["O", 0.5922, 0.1443, 0.9627], ["O", 0.181, 0.8303, 0.5979], ["Zr", 0.1409, 0.7772, 0.6551], ["O", 0.8863, 0.1762, 0.6683], ["O", 0.1628, 0.6002, 0.6566], ["O", 0.9271, 0.9926, 0.6174], ["O", 0.2824, 0.9392, 0.96], ["O", 0.0892, 0.0532, 0.7523], ["O", 0.7578, 0.3244, 0.6178], ["O", 0.3684, 0.0036, 0.7389], ["O", 0.308, 0.495, 0.9502], ["O", 0.7491, 0.0779, 0.7576], ["Zr", 0.0097, 0.5821, 0.5279], ["O", 0.123, 0.093, 0.6672], ["Zr", 0.2385, 0.1282, 0.7265], ["O", 0.1349, 0.1128, 0.9895], ["Si", 0.4944, 0.2433, 0.67], ["O", 0.616, 0.1273, 0.4402], ["O", 0.9438, 0.6365, 0.5848], ["O", 0.6785, 0.9236, 0.8141], ["Si", 0.5309, 0.6487, 0.8514], ["O", 0.0917, 0.4595, 0.7191], ["O", 0.1197, 0.0929, 0.8325], ["O", 0.6875, 0.9479, 0.6102], ["O", 0.5121, 0.8083, 0.4945], ["O", 0.6263, 0.5345, 0.7331], ["Si", 0.6106, 0.1552, 0.9105], ["Si", 0.3824, 0.878, 0.4876], ["O", 0.2937, 0.4431, 0.8744], ["Zr", 0.234, 0.2018, 0.6223], ["O", 0.1362, 0.6263, 0.4366], ["Si", 0.6274, 0.8595, 0.6468], ["O", 0.4925, 0.5215, 0.5963], ["O", 0.3132, 0.3059, 0.5654], ["O", 0.9456, 0.2153, 0.7899], ["O", 0.2198, 0.644, 0.7742], ["Zr", 0.18, 0.4572, 0.7714], ["O", 0.2461, 0.2974, 0.4838], ["Zr", 0.8482, 0.5053, 0.61], ["O", 0.9627, 0.2564, 0.96], ["O", 0.5772, 0.6063, 0.5299]]}, "definitions": "The barrier for holes is the channel's valence edge less the insulator's, and that for electrons is the insulator's conduction edge less the channel's. By our own rule, the glass's valence edge passes over one filled level for every 20 anions, which in oxides usually puts it 0.2 to 0.7 eV under the highest, and with nitrogen can put it further. Its conduction edge passes over up to as many empty levels that are spread over fewer than ten atoms.", "run_times": ["r²SCAN and HSE06 on the channel's crystal in our DFT code (8 atoms): 26 s on 16 vCPUs (Intel Xeon).", "melt, quench and vibrations of the glass with PET-MAD, 6 runs (111 atoms): 1,100 to 2,789 s each on 4 vCPUs (AMD EPYC, Intel Xeon).", "r²SCAN relaxation of the glass in our DFT code, 6 runs (111 atoms): 137 to 367 s each on 16 vCPUs (AMD EPYC, Intel Xeon).", "levels of the glass in our DFT code, once with HSE06 and twice with dielectric-dependent PBE0, 6 runs (111 atoms): 236 to 490 s each on 16 vCPUs (AMD EPYC, Intel Xeon).", "melt and quench of the insulator on the channel with PET-MAD, 10 runs (224 atoms): 1,197 to 2,901 s each on 16 vCPUs (AMD EPYC, Intel Xeon).", "r²SCAN relaxation of the stack in our DFT code, 10 runs (224 atoms): 91 to 194 s each on 16 vCPUs (AMD EPYC, Intel Xeon)."]}